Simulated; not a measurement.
{"formula": "BaCa2In6O12", "space_group": "P-6", "property": "Bader charges", "method": {"name": "r²SCAN, with Bader's analysis of the density", "program": "our DFT code", "known_error": "In our tests on over 100 crystals, our DFT code's and VASP's mean charges of an element differed by 0.01 e in the median, and by about 0.3 e at most, in perchlorates, where our DFT code's match a calculation with all the electrons."}, "notes": ["A Bader charge is not an oxidation state: in a salt it's usually smaller, and in an alloy it also counts how the atoms share the space.", "Our own script averages the atoms' charges, and gives any maximum of the density on a bond between two like atoms of a non-metal or metalloid to those atoms.", "The remaining notes are on the crystal's structure and ground state.", "The gap in r²SCAN is typically 20 to 30% too narrow, by our tests."], "structure": {"cell": {"a": 9.907, "c": 3.249}, "sites": [["Ba", "1a", 0, 0, 0], ["Ca", "1c", "1/3", "2/3", 0], ["Ca", "1f", "2/3", "1/3", 0.5], ["In", "3j", 0.005, 0.353, 0], ["In", "3k", 0.3525, 0.3483, 0.5], ["O", "3j", 0.1126, 0.8019, 0], ["O", "3j", 0.5316, 0.3975, 0], ["O", "3k", 0.1304, 0.5285, 0.5], ["O", "3k", 0.2859, 0.1017, 0.5]], "relaxed_in": "r²SCAN", "starting_structure": "a calculated one from the Alexandria database"}, "values": {"mean_charges_e": {"Ba": 1.56, "Ca": 1.58, "In": 1.91, "O": -1.35}, "mean_basin_volumes_Å3": {"Ba": 21.9, "Ca": 11.5, "In": 11.7, "O": 13.4}}, "ground_state": {"method": "r²SCAN", "program": "our DFT code", "energy_above_hull_meV_per_atom": 0, "magnetic_order": "none"}, "run_times": {"this_property": ["Our DFT code, r²SCAN single point with Bader charges (21 atoms, 192 k-points): 42 s on 4 vCPUs (AMD EPYC)."]}}